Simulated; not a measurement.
{"formula": "Ca4OCl6", "space_group": "P6_3mc", "property": "phonon spectrum", "method": {"name": "harmonic phonons by finite displacements in r²SCAN", "program": "The DFT code for the forces and phonopy 4.13 for the interpolation, with our own scripts for the force constants and sums", "known_error": "In our tests of r²SCAN on insulators without moments, the highest optical frequency at Γ, without any longitudinal shift, was typically 1.3% from the measured one (91 crystals) and the entropy at 298 K 1.2% (62), with nine in ten within about 6 and 4%, but one soft polar mode was 30% too low."}, "notes": ["The force constants are from frozen waves at 4 distinct wavevectors, on a superlattice that is at least 13 Å across.", "The LO–TO splitting is from Born charges and ε∞ found by perturbation theory with r²SCAN.", "The optical frequencies at Γ are without the shift of the longitudinal modes.", "The sums over the modes are given whether or not the crystal survives to each temperature, and leave out anharmonicity and thermal expansion.", "An instability between the calculated wavevectors could be missed, as could a weak one to a uniform strain.", "The Debye temperature is that of a Debye spectrum with the same mean frequency, and can lie far from the usual one, which rests on the sound waves.", "The dispersion's lines are in the reciprocal axes of the conventional cell, and run from Γ up to the wave that doubles the primitive cell. A point with * is interpolated, which is least sure for the lowest branches, and can make a real mode imaginary. At ζ = 0 the longitudinal modes have their shift for that direction.", "The remaining notes are on the crystal's structure and ground state.", "The gap of a halide in r²SCAN is typically 25 to 35% too narrow, by our tests."], "values": {"has_imaginary_modes": false, "highest_frequency_cm-1": 476, "optical_frequencies_at_gamma_cm-1": [71, 71, 91, 92, 92, 92, 94, 94, 105, 107, 107, 111, 111, 112, 117, 117, 126, 132, 135, 141, 141, 144, 144, 151, 151, 153, 153, 153, 162, 162, 174, 181, 181, 184, 186, 186, 191, 191, 196, 196, 198, 198, 201, 201, 207, 208, 208, 220, 221, 230, 230, 230, 232, 249, 249, 298, 315, 412, 412, 417, 417, 425, 427], "highest_longitudinal_frequency_at_gamma_cm-1": 476, "frequencies_at_zone_boundary_cm-1": {"M": [43, 43, 59, 64, 75, 83, 84, 86, 91, 92, 100, 101, 106, 112, 114, 118, 122, 122, 123, 125, 133, 133, 139, 145, 147, 149, 150, 155, 155, 158, 162, 168, 170, 173, 173, 176, 178, 183, 187, 188, 189, 194, 200, 200, 203, 204, 206, 210, 215, 221, 222, 222, 222, 226, 228, 236, 251, 261, 303, 305, 405, 419, 425, 425, 428, 456], "A": [54, 54, 54, 54, 81, 81, 81, 81, 93, 93, 100, 100, 100, 100, 109, 109, 120, 120, 124, 124, 126, 126, 126, 126, 145, 145, 145, 145, 156, 156, 164, 164, 164, 164, 177, 177, 186, 186, 186, 186, 200, 200, 200, 200, 214, 214, 214, 214, 215, 215, 220, 220, 233, 233, 233, 233, 252, 252, 309, 309, 411, 411, 411, 411, 458, 458], "L": [57, 57, 66, 66, 75, 75, 82, 82, 95, 95, 95, 95, 104, 104, 113, 113, 126, 126, 130, 130, 136, 136, 139, 139, 142, 142, 147, 147, 158, 158, 161, 161, 166, 166, 182, 182, 184, 184, 188, 188, 191, 191, 198, 198, 206, 206, 209, 209, 213, 213, 220, 220, 229, 229, 232, 232, 245, 245, 310, 310, 413, 413, 416, 416, 454, 454]}, "dispersion_cm-1": {"(ζ, 0, 0)": {"ζ = 0": [0, 0, 0, 71, 71, 91, 92, 92, 94, 94, 97, 105, 107, 110, 111, 111, 112, 117, 117, 125, 132, 135, 141, 141, 144, 144, 151, 151, 153, 153, 161, 161, 174, 179, 181, 181, 184, 186, 186, 191, 196, 196, 198, 198, 201, 201, 207, 208, 208, 220, 221, 224, 230, 230, 232, 249, 249, 255, 298, 315, 412, 417, 417, 425, 427, 460], "ζ = 1/4*": [26, 26, 53, 69, 71, 79, 87, 90, 92, 95, 101, 103, 106, 107, 108, 114, 117, 123, 128, 129, 130, 135, 137, 138, 145, 147, 150, 153, 155, 158, 164, 166, 173, 174, 177, 178, 181, 184, 186, 188, 194, 194, 196, 198, 200, 205, 206, 210, 215, 220, 222, 222, 224, 229, 234, 244, 245, 260, 301, 310, 408, 418, 423, 424, 426, 458], "ζ = 1/2": [43, 43, 59, 64, 75, 83, 84, 86, 91, 92, 100, 101, 106, 112, 114, 118, 122, 122, 123, 125, 133, 133, 139, 145, 147, 149, 150, 155, 155, 158, 162, 168, 170, 173, 173, 176, 178, 183, 187, 188, 189, 194, 200, 200, 203, 204, 206, 210, 215, 221, 222, 222, 222, 226, 228, 236, 251, 261, 303, 305, 405, 419, 425, 425, 428, 456]}, "(ζ, ζ, 0)": {"ζ = 0": [0, 0, 0, 71, 71, 91, 92, 92, 94, 94, 97, 105, 107, 110, 111, 111, 112, 117, 117, 125, 132, 135, 141, 141, 144, 144, 151, 151, 153, 153, 161, 161, 174, 179, 181, 181, 184, 186, 186, 191, 196, 196, 198, 198, 201, 201, 207, 208, 208, 220, 221, 224, 230, 230, 232, 249, 249, 255, 298, 315, 412, 417, 417, 425, 427, 460], "ζ = 1/3*": [52, 52, 58, 69, 69, 76, 86, 86, 92, 98, 98, 102, 106, 106, 114, 116, 118, 118, 127, 132, 132, 134, 147, 147, 149, 153, 153, 154, 154, 160, 162, 166, 166, 166, 172, 176, 176, 181, 184, 184, 195, 195, 203, 203, 204, 208, 208, 211, 214, 214, 217, 217, 223, 231, 231, 233, 256, 256, 304, 304, 406, 423, 423, 426, 426, 454], "ζ = 1/2": [43, 43, 59, 64, 75, 83, 84, 86, 91, 92, 100, 101, 106, 112, 114, 118, 122, 122, 123, 125, 133, 133, 139, 145, 147, 149, 150, 155, 155, 158, 162, 168, 170, 173, 173, 176, 178, 183, 187, 188, 189, 194, 200, 200, 203, 204, 206, 210, 215, 221, 222, 222, 222, 226, 228, 236, 251, 261, 303, 305, 405, 419, 425, 425, 428, 456]}, "(0, 0, ζ)": {"ζ = 0": [0, 0, 0, 71, 71, 91, 92, 92, 92, 94, 94, 105, 107, 107, 111, 111, 112, 117, 117, 125, 132, 141, 141, 141, 144, 144, 151, 151, 153, 153, 155, 161, 161, 174, 181, 181, 186, 186, 191, 191, 196, 196, 197, 198, 201, 201, 207, 208, 208, 220, 221, 226, 230, 230, 232, 249, 249, 263, 298, 315, 412, 412, 417, 417, 427, 476], "ζ = 1/4*": [30, 30, 64, 72, 72, 83, 83, 86, 86, 92, 92, 102, 102, 104, 104, 106, 114, 123, 123, 126, 128, 133, 134, 134, 141, 141, 155, 155, 158, 158, 162, 162, 163, 164, 180, 183, 183, 185, 185, 195, 195, 196, 200, 200, 207, 207, 210, 212, 212, 218, 220, 223, 226, 226, 236, 245, 245, 264, 301, 314, 412, 412, 414, 414, 438, 472], "ζ = 1/2": [54, 54, 54, 54, 81, 81, 81, 81, 93, 93, 100, 100, 100, 100, 109, 109, 120, 120, 124, 124, 126, 126, 126, 126, 145, 145, 145, 145, 156, 156, 164, 164, 164, 164, 177, 177, 186, 186, 186, 186, 200, 200, 200, 200, 214, 214, 214, 214, 215, 215, 220, 220, 233, 233, 233, 233, 252, 252, 309, 309, 411, 411, 411, 411, 458, 458]}}, "density_of_states": {"bin_width_cm-1": 25, "percent_of_modes": [0, 1, 6, 10, 11, 12, 11, 14, 14, 7, 1, 0, 3, 0, 0, 0, 5, 2, 2]}, "mean_frequency_cm-1": 184, "mean_frequency_by_element_cm-1": {"Ca": 175, "O": 386, "Cl": 157}, "debye_temperature_of_the_mean_frequency_K": 353, "widest_gap_cm-1": 90, "branch_groups": [{"branches": 58, "range_cm-1": [0, 265], "kinetic_energy_percent": {"Cl": 61, "Ca": 37}}, {"branches": 2, "range_cm-1": [298, 315], "kinetic_energy_percent": {"Ca": 86, "Cl": 12}}, {"branches": 6, "range_cm-1": [405, 476], "kinetic_energy_percent": {"O": 85, "Ca": 13}}], "zero_point_energy_meV_per_atom": 34.2, "vibrational_free_energy_meV_per_atom": {"50 K": 34, "100 K": 30, "200 K": 13, "298 K": -16, "600 K": -145, "1000 K": -376}, "vibrational_entropy_J_per_K_mol_atoms": {"50 K": 3.0, "100 K": 10.4, "200 K": 23.2, "298 K": 32.1, "600 K": 48.8, "1000 K": 61.4}, "isochoric_heat_capacity_J_per_K_mol_atoms": {"50 K": 6.6, "100 K": 15.0, "200 K": 21.2, "298 K": 23.1, "600 K": 24.4, "1000 K": 24.8}, "isochoric_specific_heat_at_298_K_J_per_g_K": 0.652, "mean_on_site_force_constant_N_per_m": {"Ca": 88, "O": 150, "Cl": 58}, "rms_displacement_along_one_axis_at_298_K_Å": {"Ca": 0.119, "O": 0.098, "Cl": 0.124}, "rms_displacement_along_one_axis_at_0_K_Å": {"Ca": 0.056, "O": 0.058, "Cl": 0.06}, "rms_displacement_by_axis_at_298_K_Å": {"Ca": {"c": 0.111, "perpendicular to c": 0.123}, "O": {"c": 0.098, "perpendicular to c": 0.098}, "Cl": {"c": 0.124, "perpendicular to c": 0.124}}}, "structure": {"cell": {"a": 9.055, "c": 6.849}, "sites": [["Ca", "2b", "1/3", "2/3", 0], ["Ca", "6c", 0.1985, 0.8015, 0.4267], ["O", "2b", "1/3", "2/3", 0.3209], ["Cl", "6c", 0.1372, 0.8628, 0.0425], ["Cl", "6c", 0.4635, 0.5365, 0.7178]], "relaxed_in": "r²SCAN", "starting_structure": "a calculated one from the Materials Project"}, "ground_state": {"method": "r²SCAN", "program": "dft", "energy_above_hull_meV_per_atom": 0, "magnetic_order": "none"}, "notes_on_the_results": {"notes": ["The zone's boundary is listed only where a wave doubles the cell. The softest mode there has 55% of its kinetic energy on Cl and 41% on Ca, and moves the atoms mostly along c. Cl moves furthest."]}, "run_times": {"this_property": ["r²SCAN single point (22 atoms, 48 k-points): 27 s on 4 vCPUs (AMD EPYC).", "r²SCAN single point, 62 runs: from 15 s (22 atoms, 48 k-points) to 42 s (44 atoms, 24 k-points) on 16 vCPUs (AMD EPYC), summing to 31 min.", "r²SCAN DFPT permittivity and Born charges with their ground state (22 atoms, 36 k-points, further k-points of its own for the field's response): 19 s on 16 vCPUs (AMD EPYC).", "phonopy, phonon spectrum and thermal properties from given force constants (22 atoms): 5 s on 4 vCPUs (AMD EPYC).", "phonopy, phonon density of states from given force constants (22 atoms): 2 s on 4 vCPUs (AMD EPYC).", "phonopy, phonon dispersion from given force constants (22 atoms): 2 s on 4 vCPUs (AMD EPYC).", "Together these used 8.4 vCPU-hours."]}}